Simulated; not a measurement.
{"formula": "Ti6RuZn5", "space_group": "Cmmm", "property": "plasma frequency and Fermi velocity", "method": {"name": "r²SCAN", "program": "The DFT code and BoltzTraP2 26.3.1", "known_error": "In our tests on 28 metals, its plasma frequencies missed the measured ones by 13% in the median and were mostly too high, most of all in the magnets Fe and FeSn, at 1.7 and 2.6 times the measured."}, "notes": ["BoltzTraP2 interpolated the bands from 3531 irreducible k-points. The sums over the Fermi surface are at 300 K, without spin–orbit coupling. The plasma frequency is Drude's, unscreened. All electrons are taken to have one mean free path λ, which isn't calculated. Correlations that make electrons heavier are left out."], "caution": "Some of these results are doubtful; see the notes after them.", "values": {"plasma_frequency_eV": 1.24, "rms_fermi_velocity_1e5_m_per_s": 2.19, "resistivity_times_mean_free_path_1e-16_ohm_m2": 73.6, "lowest_plasma_frequency_eV": 1.01, "highest_plasma_frequency_eV": 1.4, "resistivity_times_mean_free_path_along_best_axis_1e-16_ohm_m2": 59.6, "resistivity_times_mean_free_path_along_worst_axis_1e-16_ohm_m2": 106}, "structure": {"cell": {"a": 4.402, "b": 13.168, "c": 6.238}, "sites": [["Ti", "4k", 0, 0, 0.2487], ["Ti", "8n", 0, 0.3363, 0.246], ["Ru", "2b", 0.5, 0, 0], ["Zn", "2c", 0.5, 0, 0.5], ["Zn", "4i", 0, 0.1659, 0], ["Zn", "4j", 0, 0.1704, 0.5]], "relaxed_in": "r²SCAN", "starting_structure": "a calculated one from the Alexandria database"}, "ground_state": {"method": "r²SCAN", "program": "dft", "energy_above_hull_meV_per_atom": 42, "magnetic_order": "none"}, "notes_on_the_results": {"notes": ["The plasma frequency is 1.40 eV along a, 1.26 along c and 1.01 along b, with a root mean square of 1.24. On their own k-mesh, these sums have 0.18 states per eV and atom at the Fermi level.", "The resistivity times λ is 59.6 × 10⁻¹⁶ Ω m² along a, 68.9 along c and 106 along b, with a harmonic mean of 73.6.", "In this method it has few carriers, whose number rests on a slight overlap of the bands, so these figures are only rough."]}, "run_times": {"this_property": ["r²SCAN single point with band energies, 11 runs (12 atoms, 270 k-points): from 11 s (bands at 88 k-points) to 40 s (bands at 1,177 k-points) on 16 vCPUs (AMD EPYC), summing to 4.3 min.", "BoltzTraP2, band interpolation and Boltzmann transport, 4 runs (12 atoms): from 4 s (7 bands, 88 irreducible k-points) to 11 s (8 bands, 1,296 irreducible k-points) on 4 vCPUs (AMD EPYC), summing to 23 s.", "BoltzTraP2, band interpolation and Boltzmann transport (12 atoms, 8 bands, 3,531 irreducible k-points): 42 s on 32 vCPUs (AMD EPYC).", "Together these used 93 vCPU-minutes."]}}